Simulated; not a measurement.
{"formula": "TiAl", "space_group": "P4/mmm", "property": "relaxed structure and ground state", "method": {"name": "r²SCANh", "program": "dft", "in_general": "The crystal is relaxed with density functional theory in a plane-wave PAW code, using r²SCANh, a hybrid of r²SCAN with a tenth of exact exchange, with spin. DFT starts from a learned potential's guess (PET-MAD or PET-OMat) where that lies near the starting structure, and from the starting structure too where the guess goes far. A few collinear magnetic orders are tried wherever a moment survives, and the relaxation keeps the starting symmetry unless such an order lowers it. All this is at 0 K, for perfectly ordered crystals, without zero-point energy, spin–orbit coupling, a Hubbard U or long-range dispersion forces. Here r²SCAN relaxes each crystal first and searches its magnetic orders. r²SCANh then relaxes it again on a coarser k-mesh, and its energy is corrected to the usual mesh by the change that r²SCAN shows between the two. That leaves an error of about 2 meV per atom in an insulator, and up to 20 in a metal. Where both functionals give a crystal no moments and a gap of over 0.15 eV, and r²SCAN shows that the coarser mesh displaces its structure, that is corrected in the same way.", "caveats": ["In a magnetic alloy or element, r²SCANh has several states of the d orbitals, and one of lower symmetry may lie below this one. In our tests in HSE06 one did in four of eight such metals, by 0.04 to 0.21 eV per atom."]}, "notes": ["In a magnetic alloy or element, r²SCANh has several states of the d orbitals, and one of lower symmetry may lie below this one. In our tests in HSE06 one did in four of eight such metals, by 0.04 to 0.21 eV per atom.", "r²SCANh began from r²SCAN's result, and ran on a coarser k-mesh. Its energy is corrected to the usual mesh by the change that r²SCAN shows between the two, which in a metal leaves it uncertain by 5 to 20 meV per atom."], "structure": {"cell": {"a": 2.813, "c": 4.105}, "sites": [["Ti", "1a", 0, 0, 0], ["Al", "1d", 0.5, 0.5, 0.5]], "relaxed_in": "r²SCANh", "starting_structure": "a calculated one from the Materials Project", "before_relaxation": {"space_group": "P4/mmm", "cell": {"a": 2.811, "c": 4.066}, "sites": [["Ti", "1a", 0, 0, 0], ["Al", "1d", 0.5, 0.5, 0.5]]}}, "values": {"volume_Å3_per_atom": 16.24, "density_g_per_cm3": 3.83, "band_gap_eV": 0.0, "magnetic_order": "antiferromagnetic", "net_spin_moment_μB_per_formula_unit": 0.0, "largest_atomic_spin_moment_μB": 1.01}, "notes_on_the_results": {"notes": ["Relaxed TiAl: space group P4/mmm, 2 atoms in the primitive cell, 16.24 Å³ per atom, 3.83 g/cm³", "Neighbours: Ti has 4 Ti at 2.81 Å and 8 Al at 2.86 Å [cuboctahedron]. Al has 4 Al at 2.81 Å and 8 Ti at 2.86 Å [cuboctahedron].", "Formation energy: −0.500 eV per atom, from hcp Ti (space group P6_3/mmc) and fcc Al (space group Fm-3m).", "Magnetism: undecided, since the lowest states are too close to rank with confidence. The results here are for one of them, which is antiferromagnetic, with no net moment. That doubt is from r²SCAN's search. Spins are opposed in all of the Ti–Ti pairs at 2.81 Å and in none at 3.98 Å. The spins form alternating (111) layers, 1.8 Å apart. The moments within atomic spheres, whose radii are about 0.4 of each atom's shortest bond and so grow with it, are Ti ±1.01 μB. This order is the lowest that a search in r²SCAN found from eight collinear starts. In r²SCAN itself, the best order with opposed spins lies 1.1 meV per Ti below parallel spins.", "r²SCAN had relaxed the crystal to 16.09 Å³ per atom.", "Band gap (r²SCANh): none, so it is a metal."]}, "run_times": {"this_calculation": ["r²SCAN single point, 15 runs: from 3 s (2 atoms, 256 k-points, spin-polarised) to 17 s (4 atoms, 864 k-points, spin-polarised, light settings) on 4 vCPUs, summing to 2.0 min.", "r²SCAN relaxation, 4 runs (2 atoms): from 9 s (6,358 k-points, 4 steps) to 29 s (6,400 k-points, 6 steps) on 4 vCPUs (Intel Xeon), summing to 59 s.", "r²SCAN relaxation (4 atoms, 3,200 k-points, spin-polarised, 5 steps): 13 s on 16 vCPUs (Intel Xeon).", "r²SCANh single point, 3 runs: from 44 s (2 atoms, 1,728 k-points) to 3.0 min (4 atoms, 864 k-points, spin-polarised) on 16 vCPUs (AMD EPYC), summing to 6.4 min.", "r²SCANh relaxation (4 atoms, 864 k-points, spin-polarised, 4 steps): 8.4 min on 16 vCPUs (Intel Xeon).", "Together these used 4.2 vCPU-hours."]}}